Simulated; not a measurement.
{"formula": "YMoC2", "space_group": "Pnma", "property": "vacancy", "of": {"defect": "Mo vacancy", "charge": 0}, "method": {"name": "r²SCAN supercell, relaxed in a fixed cell", "program": "dft", "known_error": "In 25 pure metals the vacancy's energy was 0.3 eV from the measured one on average and up to 1.1 eV off; no alloy or metallic compound was checked, and of magnetic compounds only two oxides, whose O vacancies were 0.3 and 0.9 eV too high."}, "notes": ["It is in a supercell of 96 atoms that repeats every 11.4 Å.", "In the compound the chemical potential of Mo is at most its element's, and wherever it is lower, the vacancy costs less by as much."], "structure": {"cell": {"a": 5.704, "b": 3.394, "c": 10.758}, "sites": [["Y", "4c", 0.0873, 0.25, 0.1378], ["Mo", "4c", 0.4011, 0.25, 0.8897], ["C", "4c", 0.1573, 0.25, 0.7526], ["C", "4c", 0.221, 0.25, 0.4821]], "relaxed_in": "r²SCAN", "starting_structure": "a calculated one from the Materials Project"}, "values": {"formation_energy_with_its_atom_put_in_its_element_eV": 2.61, "the_same_with_no_atom_moved_eV": 6.72, "element_as": "bcc Mo (space group Im-3m)", "change_of_net_moment_muB": 0.0}, "ground_state": {"method": "r²SCAN", "program": "dft", "energy_above_hull_meV_per_atom": 29, "magnetic_order": "none"}, "notes_on_the_results": {"notes": ["Relaxing moves the nearest atoms: 5 C by between 1.03 Å inwards and 0.25 Å outwards. That counts only the distance from the site, and the whole move is up to 2.66 Å. The distances that shorten by 0.4 Å or more, to under 3.6 Å, are 1 C–C from 2.85 to 1.31 Å, 1 C–C from 3.73 to 1.36 Å, 1 C–Y from 4.74 to 2.42 Å, 1 C–Y from 4.74 to 3.08 Å, 1 C–Y from 5.31 to 3.10 Å, 1 C–Mo from 4.00 to 2.91 Å and 6 more, which may include new bonds.", "A learned potential (PET-OMat) gave DFT its first guess. It also pushed the atoms around this vacancy to look for other minima, and the lowest that it reached in that way led DFT to the form that counts. Such a search can miss a still lower one. Also relaxed: the same site from the undistorted crystal, 2.46 eV higher (its largest move is C's 0.33 Å). That comparison is only on the relaxation's coarser k-points."]}, "run_times": {"this_property": ["The learned potential PET-OMat, relaxations of a supercell with a vacancy (95 atoms, 1 defect position): 78 s on 16 vCPUs (AMD EPYC).", "r²SCAN relaxation in a fixed cell, 3 runs (3×3×3 k-mesh): from 1.9 min (95 atoms, 7 steps) to 2.9 min (96 atoms, 6 steps) on 16 vCPUs (AMD EPYC), summing to 7.5 min.", "r²SCAN single point, 7 runs: from 15 s (16 atoms, 750 k-points) to 6.4 min (95 atoms, 5×5×5 k-mesh) on 16 vCPUs (AMD EPYC), summing to 18 min.", "r²SCAN single point (16 atoms, 162 k-points): 16 s on 4 vCPUs (AMD EPYC).", "Together these used 7.1 vCPU-hours.", "Its runs, timed or not, include those on the perfect crystal, but not any shared ones behind its element's energy."]}}